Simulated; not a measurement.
{"formula": "Sc6Co2Cu", "space_group": "Immm", "property": "magnetic ground state among collinear orders", "method": {"name": "r²SCAN", "program": "dft", "known_error": "On metals of V to Ni other than oxides and halides in our tests, it told rightly whether a magnet has a net moment or is an antiferromagnet in 82 of 96, made strong magnets' net moments 14% too large on average, and gave moments to 13 of 22 that have no magnetic order. Its competing phases and elements may have used any of our builds. Put on one zero, their energies agreed within 0.13 meV per atom in nine of ten, but about one magnetic run in fifty ended in another state."}, "notes": ["The moments are spins alone, and a site's is that within a sphere whose radius is about 0.4 of its atom's shortest bond.", "A label such as Sc1 counts that element's sites, in the structure's order.", "r²SCAN puts the magnetic metals Cr, Fe and Co too low in energy beside many of their compounds, so one that has been made can seem unstable, most of all where that element is among its competing phases.", "Plain r²SCAN's moments in the antiferromagnetic metals that we tested were about right where the measured ones are large, but 1 to 2 μB too high where those are about 2 μB or less. Plain r²SCAN also gives moments, small or large, to many metals that have no magnetic order."], "caution": "Some of these results are doubtful; see the notes after them.", "structure": {"cell": {"a": 8.717, "b": 8.668, "c": 9.067}, "sites": [["Sc", "8l", 0, 0.19, 0.1716], ["Sc", "8m", 0.3074, 0, 0.2453], ["Sc", "8n", 0.321, 0.2756, 0], ["Co", "4e", 0.1674, 0, 0], ["Co", "4i", 0, 0, 0.379], ["Cu", "2b", 0, 0.5, 0.5], ["Cu", "2d", 0.5, 0, 0.5]], "relaxed_in": "r²SCAN", "starting_structure": "a calculated one from the Alexandria database"}, "values": {"magnetic_order": "antiferromagnetic", "kind_of_order_is_decided_in_this_method": false, "net_moment_μB_per_formula_unit": 0.0, "site_moments_μB": {"Sc1": [0.08, -0.08], "Sc2": [0.12, -0.12], "Co1": [0.62, -0.62], "Co2": [0.5, -0.5]}, "list_of_orders": [{"order": "the ground state's order (spins opposed in none of the Co1–Co1 pairs at 2.92 Å, none of the Co1–Co2 pairs at 3.73 Å, all at 5.33 Å and all of the Co1–Co1 pairs at 6.43 Å)", "energy_meV_per_magnetic_atom": -3.1}, {"order": "spins opposed in none of the Co1–Co1 pairs at 2.92 Å and half at 6.43 Å (0.6 μB on only half of the Co)", "energy_meV_per_magnetic_atom": -1.6}, {"order": "parallel spins on Co1 and Co2", "energy_meV_per_magnetic_atom": 0}]}, "ground_state": {"method": "r²SCAN", "program": "dft", "energy_above_hull_meV_per_atom": 53}, "notes_on_the_results": {"notes": ["By their coarse meshes of k-points, the list's energies can be several meV off.", "The magnetic order is undecided, since the lowest states are too close to rank with confidence. The values are for one of them. Spins are parallel out to 3.73 Å, and opposed in all of the Co1–Co2 pairs at 5.33 Å and in none of the Co1–Co1 pairs at 5.80 Å. The spins form alternating (010) layers, 4.3 Å apart.", "This is the lowest state found from 18 collinear starts. The list's distances and energies, per Co, are from rougher runs with fewer k-points, on the structure relaxed from parallel spins. With the full k-points, and relaxed only where that promised a gain, this state lies 3.4 meV per Co below the state whose large Co spins are parallel. Relaxing this order promised next to no gain, so its structure is the one to which the parallel start relaxed. The list leaves out further states, from +0.1 up."]}}